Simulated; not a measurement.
{"material": "Pm-3m FeRh(100) on I4₁/amd YSi₂(001)", "family": "joints between two conductors", "design": {"substrate": "YSi2", "film": "FeRh", "fit": 1}, "method": "One abrupt interface between two stoichiometric slabs in vacuum, at 0 K, with the film strained to the substrate. Indices are on the axes of each space group's standard setting. Each crystal was relaxed beforehand in r²SCAN+rVV10 in VASP. The learned potential PET-MAD ranked its faces and endings, and with D3 chose the arrangement, and but for magnetic metals and some other magnets set the film's thinning and inner displacements and each slab's far face, which DFT holds as they are. r²SCAN+rVV10 in our DFT code (PAW, 480 eV, dipole correction) relaxed up to 6 Å on each side of the interface, and the same atoms of each slab alone, for up to three pairs of endings. The values are those of the pair with the highest work of separation less the cost of its two cuts, which is the potential's less what the bare slabs gain in DFT.", "check_against_measurements": {"summary": "The works were compared with published values for 30 pairs. The 6 pairs of solid elements, whose values rest on estimated surface energies, were 0.27 J/m² off (root mean square), but the 24 of a metal on a carbide, nitride or boride, mostly measured as liquid drops and then raised by 28% (the median by which the solid metals' calculated surface energies exceed their liquids' measured surface tensions), were 1.3 J/m² too high on average, and their differences hardly beat predicting none (1.15 against 1.26 J/m²). The work functions of 41 faces, nearly all of elements, were 0.31 eV off, and 0.11 eV too low on average. Works between other compounds, and the distance, are unchecked. About a fifth of the library was added after this comparison: most of its magnets, ordered alloys and semimetals, every crystal of over 24 atoms, and those with Pr, Nd or a noble gas.", "properties": {"work of separation": {"bar": "missed, with an error in a change of 1.18 J/m², against a bar of 0.45 and 1.44 for predicting no change", "least_change_taken_as_resolved": "1.45 J/m²"}, "contact potential": {"bar": "missed, with an error in a change of 0.41 eV, against a bar of 0.30 and 0.82 for predicting no change", "least_change_taken_as_resolved": "0.45 eV"}}}, "warnings": ["r²SCAN often makes a magnetic metal's moments too large, as it may FeRh's.", "Nothing tests how far the two crystals would react in time, or whether this interface could be grown. Other faces, endings or oxygen contents can give very different values."], "caution": "Some of these results are doubtful; see the notes after them.", "substrate": {"formula": "YSi2", "space_group": "I4_1/amd", "lattice_lengths_A": [3.953, 3.953, 14.593], "face": "(001)", "cells_in_the_ending": 1, "outer_planes_before_relaxing": "Si, Y at 1.2 Å, Si at 2.4 Å", "on_the_relaxed_bare_face": "each element's outermost atom lies at a depth of 0.0 Å for Si and 1.1 Å for Y", "bare_work_function_eV": 4.53}, "film": {"formula": "FeRh", "space_group": "Pm-3m", "lattice_lengths_A": [2.984, 2.984, 2.984], "face": "(100)", "cells_in_the_ending": 1, "outer_planes_before_relaxing": "Rh, Fe at 1.5 Å, Rh at 3.0 Å", "on_the_relaxed_bare_face": "each element's outermost atom lies at a depth of 0.0 Å for Rh and 1.2 Å for Fe", "note": "The lattice lengths are the unstrained crystal's, and the bare levels the strained film's.", "bare_work_function_eV": 4.17}, "fit": "8 cells of FeRh(100) on 5 of YSi₂(001), with [01-1] along [2-10], in 78.1 Å² and 124 atoms; the film is strained by +4.7% and +4.7% in the plane and −5.2% along its normal", "values": {"work_of_separation_J_per_m2": 4.2, "shortest_distance_across_A": 2.25, "contact_potential_eV": -0.36}, "standard_errors": {}, "definitions": {"work_of_separation_J_per_m2": "The energy to part the interface into two relaxed slabs, with the film still strained.", "shortest_distance_across_A": "The shortest distance between an atom of the substrate and one of the film.", "contact_potential_eV": "The film's work function less the substrate's, on the bare faces that join."}, "search": ["the learned potential PET-MAD, with D3's dispersion, relaxed 32 placings of 2 pairs of endings, and has a work of separation of 3.96 J/m² for this one", "YSi₂ ends, before relaxing and in one cell of its face, in Si, Y at 1.2 Å, Si at 2.4 Å", "FeRh ends, before relaxing and in one cell of its face, in Rh, Fe at 1.5 Å, Rh at 3.0 Å", "the potential has no spin, and was given V in place of Fe", "in the search, magnetic FeRh kept its bulk's structure throughout"], "other_endings": ["in the same DFT with FeRh ending in Fe, Rh at 1.5 Å, Fe at 3.0 Å, which ranks 0.91 J/m² behind: contact potential −0.38 eV and work of separation 3.28 J/m², with a bare work function of 4.16 eV for FeRh and Rh–Si nearest across (its joined cell's furthest atom, of Si, moved 1.91 Å; less sure, for a rearranged joined cell and the start of a reaction or of mixing)"], "bonding": "shortest distance across 2.25 Å (Rh–Si, the film's atom first); contacts within 1.17 times their covalent radii and 0.7 Å of both atoms' shortest: Rh–Si 23.0 per nm² at 2.25–2.62 Å, Fe–Si 5.1 per nm² at 2.43–2.77 Å, Rh–Y 5.1 per nm² at 2.87–2.94 Å", "magnetism": ["bulk FeRh is ferromagnetic, with 3.4 µB on Fe and 1.1 µB on Rh and 4.4 µB for each formula unit, which came lowest from 4 collinear starts in VASP's r²SCAN before it was relaxed, by 55 meV for each magnetic atom; longer and non-collinear orders weren't tried, and the real crystal's may differ", "in our DFT code's spheres, which differ from VASP's, its magnetic atoms nearest the interface have 3.2 to 3.4 µB on Fe, against 3.5 µB on Fe at the bare face; inside the slab they have 3.4 µB on Fe", "with spins started as in the bulk, the joined cell has 132.8 µB, and its parts 143.3"], "moments_of_the_structures_atoms_bohr_magnetons": [-0.0, -0.0, 0.0, -0.0, 0.0, -0.0, -0.0, 0.0, 0.0, 0.0, -0.01, -0.02, -0.0, -0.0, -0.0, -0.0, -0.0, -0.0, -0.0, 0.0, 0.0, 0.0, -0.02, -0.03, -0.0, -0.0, 0.0, -0.0, 0.0, -0.0, -0.0, 0.0, -0.0, 0.0, -0.02, -0.02, -0.0, -0.0, -0.0, -0.0, 0.0, -0.0, 0.0, 0.0, 0.01, 0.0, -0.01, -0.03, -0.0, -0.0, 0.0, -0.0, 0.0, -0.0, -0.0, 0.0, -0.0, 0.0, 0.0, -0.02, 3.45, 0.99, 3.42, 1.05, 3.39, 0.94, 3.3, 0.38, 3.44, 0.99, 3.45, 1.06, 3.38, 0.97, 3.16, 0.32, 3.45, 0.99, 3.42, 1.07, 3.39, 0.94, 3.3, 0.33, 3.45, 0.99, 3.44, 1.07, 3.41, 0.94, 3.33, 0.33, 3.44, 0.99, 3.45, 1.07, 3.38, 1.05, 3.16, 0.41, 3.45, 0.99, 3.45, 1.07, 3.45, 1.05, 3.43, 0.42, 3.45, 0.99, 3.44, 1.05, 3.41, 0.94, 3.33, 0.38, 3.45, 0.99, 3.45, 1.06, 3.45, 0.97, 3.43, 0.32], "structure": {"cell_A": [[3.953, 7.905, 0.0], [-7.905, 3.953, 0.0], [0.0, 0.0, 38.4]], "symbols": "Si Y Si Si Y Si Si Y Si Si Y Si Si Y Si Si Y Si Si Y Si Si Y Si Si Y Si Si Y Si Si Y Si Si Y Si Si Y Si Si Y Si Si Y Si Si Y Si Si Y Si Si Y Si Si Y Si Si Y Si Fe Rh Fe Rh Fe Rh Fe Rh Fe Rh Fe Rh Fe Rh Fe Rh Fe Rh Fe Rh Fe Rh Fe Rh Fe Rh Fe Rh Fe Rh Fe Rh Fe Rh Fe Rh Fe Rh Fe Rh Fe Rh Fe Rh Fe Rh Fe Rh Fe Rh Fe Rh Fe Rh Fe Rh Fe Rh Fe Rh Fe Rh Fe Rh", "substrate_atoms": 60, "positions_from_the_learned_potential_A": [[-1.97, 3.95, 6.98], [-3.95, 5.93, 8.08], [-1.97, 3.95, 9.27], [-1.97, 5.93, 10.52], [-3.95, 3.95, 11.71], [-1.98, 5.93, 12.83], [-3.95, 5.93, 14.08], [-1.98, 3.94, 15.24], [-4.05, 5.86, 16.4], [-4.06, 3.92, 17.72], [-2.09, 5.84, 18.61], [-0.44, 7.5, 20.33], [-1.97, 7.9, 6.98], [-3.95, 9.88, 8.08], [-1.97, 7.9, 9.27], [-1.97, 9.88, 10.52], [-3.95, 7.9, 11.71], [-1.98, 9.88, 12.83], [-3.95, 9.88, 14.08], [-1.99, 7.87, 15.24], [-3.86, 9.95, 16.41], [-3.96, 7.91, 17.56], [-1.93, 9.98, 19.05], [-2.62, 3.56, 20.42], [-5.93, 3.95, 6.98], [0.0, 1.97, 8.08], [-5.93, 3.95, 9.27], [-5.93, 5.93, 10.52], [-3.95, 11.86, 11.71], [-5.93, 5.93, 12.83], [0.0, 1.98, 14.08], [-5.93, 3.95, 15.14], [0.14, 2.01, 16.42], [-7.81, 3.98, 17.73], [-5.97, 5.84, 19.01], [-3.96, 7.89, 19.82], [-5.93, 7.9, 6.98], [0.0, 5.93, 8.08], [-5.93, 7.9, 9.27], [1.98, 5.93, 10.52], [-0.0, 3.95, 11.71], [1.98, 5.93, 12.83], [0.0, 5.93, 14.08], [1.98, 3.99, 15.24], [-0.0, 5.93, 16.47], [0.08, 3.98, 17.86], [2.07, 6.02, 18.61], [2.56, 8.28, 20.42], [1.98, 7.9, 6.98], [0.0, 9.88, 8.08], [1.98, 7.9, 9.27], [-1.97, 1.97, 10.52], [-0.0, 7.9, 11.71], [-1.98, 1.98, 12.83], [-3.95, 1.98, 14.08], [1.98, 7.92, 15.24], [-0.14, 9.84, 16.42], [-0.1, 7.88, 17.87], [-1.98, 1.97, 18.32], [0.4, 4.34, 20.32], [-0.52, 7.41, 31.42], [1.46, 6.42, 30.0], [-0.52, 7.41, 28.59], [1.46, 6.42, 27.17], [-0.52, 7.41, 25.76], [1.46, 6.42, 24.34], [-0.52, 7.41, 22.93], [1.46, 6.42, 21.51], [-2.49, 3.45, 31.42], [-0.52, 2.47, 30.0], [-2.49, 3.45, 28.59], [-0.52, 2.47, 27.17], [-2.49, 3.45, 25.76], [-0.52, 2.47, 24.34], [-2.49, 3.45, 22.93], [-0.52, 2.47, 21.51], [0.47, 4.44, 31.42], [-5.46, 7.41, 30.0], [0.47, 4.44, 28.59], [-5.46, 7.41, 27.17], [0.47, 4.44, 25.76], [-5.46, 7.41, 24.34], [0.47, 4.44, 22.93], [-5.46, 7.41, 21.51], [-4.47, 9.38, 31.42], [-2.49, 8.39, 30.0], [-4.47, 9.38, 28.59], [-2.49, 8.39, 27.17], [-4.47, 9.38, 25.76], [-2.49, 8.39, 24.34], [-4.47, 9.38, 22.93], [-2.49, 8.39, 21.51], [2.45, 8.39, 31.42], [-3.48, 11.36, 30.0], [2.45, 8.39, 28.59], [-3.48, 11.36, 27.17], [2.45, 8.39, 25.76], [-3.48, 11.36, 24.34], [2.45, 8.39, 22.93], [-3.48, 11.36, 21.51], [-6.44, 5.43, 31.42], [-4.47, 4.44, 30.0], [-6.44, 5.43, 28.59], [-4.47, 4.44, 27.17], [-6.44, 5.43, 25.76], [-4.47, 4.44, 24.34], [-6.44, 5.43, 22.93], [-4.47, 4.44, 21.51], [-3.48, 6.42, 31.42], [-1.5, 5.43, 30.0], [-3.48, 6.42, 28.59], [-1.5, 5.43, 27.17], [-3.48, 6.42, 25.76], [-1.5, 5.43, 24.34], [-3.48, 6.42, 22.93], [-1.5, 5.43, 21.51], [-1.5, 10.37, 31.42], [0.47, 9.38, 30.0], [-1.5, 10.37, 28.59], [0.47, 9.38, 27.17], [-1.5, 10.37, 25.76], [0.47, 9.38, 24.34], [-1.5, 10.37, 22.93], [0.47, 9.38, 21.51]], "relaxed_positions_A": [[-1.97, 3.95, 6.98], [-3.95, 5.93, 8.08], [-1.97, 3.95, 9.27], [-1.97, 5.93, 10.52], [-3.95, 3.95, 11.71], [-1.98, 5.93, 12.83], [-3.95, 5.93, 14.08], [-2.0, 3.95, 15.24], [-4.03, 5.89, 16.46], [-4.02, 3.95, 17.81], [-2.07, 5.89, 18.63], [-0.21, 7.51, 20.19], [-1.97, 7.9, 6.98], [-3.95, 9.88, 8.08], [-1.97, 7.9, 9.27], [-1.97, 9.88, 10.52], [-3.95, 7.9, 11.71], [-1.98, 9.88, 12.83], [-3.95, 9.88, 14.08], [-2.0, 7.9, 15.27], [-3.88, 9.92, 16.46], [-3.95, 7.91, 17.73], [-1.92, 9.88, 18.89], [-2.85, 3.6, 20.58], [-5.93, 3.95, 6.98], [0.0, 1.97, 8.08], [-5.93, 3.95, 9.27], [-5.93, 5.93, 10.52], [-3.95, 11.86, 11.71], [-5.93, 5.93, 12.83], [0.0, 1.98, 14.08], [-5.93, 3.95, 15.19], [0.07, 1.95, 16.43], [-7.84, 3.95, 17.8], [-5.99, 5.93, 18.89], [-3.96, 7.91, 20.28], [-5.93, 7.9, 6.98], [0.0, 5.93, 8.08], [-5.93, 7.9, 9.27], [1.98, 5.93, 10.52], [0.0, 3.95, 11.71], [1.98, 5.93, 12.83], [0.0, 5.93, 14.08], [2.0, 3.96, 15.27], [-0.0, 5.93, 16.43], [0.03, 3.97, 17.73], [2.07, 5.97, 18.63], [2.85, 8.25, 20.58], [1.98, 7.9, 6.98], [0.0, 9.88, 8.08], [1.98, 7.9, 9.27], [-1.97, 1.97, 10.52], [0.0, 7.9, 11.71], [-1.98, 1.98, 12.83], [-3.95, 1.98, 14.08], [2.0, 7.91, 15.24], [-0.07, 9.91, 16.43], [-0.03, 7.89, 17.73], [-1.98, 1.98, 18.42], [0.21, 4.34, 20.19], [-0.5, 7.41, 31.28], [1.48, 6.42, 29.87], [-0.5, 7.41, 28.45], [1.48, 6.42, 27.04], [-0.42, 7.45, 25.64], [1.59, 6.19, 24.26], [-0.3, 7.41, 22.95], [1.4, 6.33, 21.39], [-2.47, 3.45, 31.28], [-0.5, 2.47, 29.87], [-2.47, 3.45, 28.45], [-0.5, 2.47, 27.04], [-2.44, 3.51, 25.54], [-0.48, 2.36, 24.21], [-2.47, 3.6, 22.98], [-0.71, 2.55, 21.35], [0.49, 4.44, 31.28], [-5.44, 7.41, 29.87], [0.49, 4.44, 28.45], [-5.44, 7.41, 27.04], [0.42, 4.4, 25.64], [-5.6, 7.25, 24.18], [0.3, 4.44, 22.95], [-5.88, 7.48, 21.38], [-4.45, 9.38, 31.28], [-2.47, 8.4, 29.87], [-4.45, 9.38, 28.45], [-2.47, 8.4, 27.04], [-4.39, 9.3, 25.59], [-2.31, 8.55, 24.18], [-4.44, 9.15, 22.81], [-2.03, 8.33, 21.38], [2.47, 8.4, 31.28], [-3.46, 11.36, 29.87], [2.47, 8.4, 28.45], [-3.46, 11.36, 27.04], [2.43, 8.34, 25.54], [-3.38, 11.28, 24.16], [2.46, 8.26, 22.98], [-3.49, 10.75, 21.29], [-6.43, 5.43, 31.28], [-4.45, 4.44, 29.87], [-6.43, 5.43, 28.45], [-4.45, 4.44, 27.04], [-6.46, 5.37, 25.62], [-4.54, 4.52, 24.16], [-6.64, 5.23, 22.49], [-4.43, 5.05, 21.29], [-3.46, 6.42, 31.28], [-1.48, 5.43, 29.87], [-3.46, 6.42, 28.45], [-1.48, 5.43, 27.04], [-3.52, 6.5, 25.59], [-1.59, 5.66, 24.26], [-3.46, 6.65, 22.81], [-1.4, 5.52, 21.39], [-1.48, 10.37, 31.28], [0.49, 9.38, 29.87], [-1.48, 10.37, 28.45], [0.49, 9.38, 27.04], [-1.45, 10.43, 25.62], [0.47, 9.49, 24.21], [-1.27, 10.58, 22.49], [0.71, 9.3, 21.35]], "largest_force_eV_per_A": 0.076}, "notes_on_the_results": {"warnings": ["Real FeRh is ferromagnetic only above about 370 K, and an antiferromagnet below that (Barton et al., Sci. Rep. 7, 44397).", "The joined cell has rearranged, moving an atom of Si in YSi₂ by 1.2 Å, and another search could end elsewhere."]}, "run_times": ["structure search with the learned potential PET-MAD and D3 (124 atoms): 226 s on 16 vCPUs (AMD EPYC).", "r²SCAN+rVV10 relaxation of a slab in our DFT code, 7 runs (60 to 124 atoms): 82 to 3,719 s each on 16 vCPUs (AMD EPYC, Intel Xeon).", "r²SCAN+rVV10 single point of a slab in our DFT code, 2 runs (124 atoms): 303 to 352 s each on 60 vCPUs (AMD EPYC).", "r²SCAN+rVV10 single point of a slab in our DFT code, 3 runs (60 to 64 atoms): 40 to 238 s each on 16 vCPUs (AMD EPYC)."]}